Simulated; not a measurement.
{"material": "amorphous B₅₃Mg₄₇ oxynitride with 29% N", "nominal_atomic_percent": {"B": 25.18, "Mg": 22.33, "N": 15.22, "O": 37.27}, "how_its_cells_were_made": "The learned potential PET-MAD-S 1.6 cooled 6 melts of about 100 atoms (starting temperature 2700 to 3300 K) at 74 to 91 K/ps, with its pressure corrected to DFT's, to 45% of their starting temperature, and then to 300 K in a few ps. VASP, in r²SCAN+rVV10 without spin, then relaxed each glass's atoms and volume at 0 K. Springs kept the hot anions from pairing. So fast a quench leaves more disorder than a real glass has, and the composition may really crystallise or unmix.", "caution": "Some of these results are doubtful; see the notes after them.", "cell": "Number 2 of 6. One cell's values scatter about the glass's.", "atoms_in_the_cell": {"B": 25, "Mg": 22, "N": 15, "O": 37}, "structure": {"method": "A learned potential's quench, last relaxed in r²SCAN+rVV10 by our DFT code.", "cubic_cell_side_angstrom": 10.224, "positions_angstrom": {"B": [[7.21, 10.05, 8.82], [6.79, 9.18, 6.64], [5.85, 1.52, 9.82], [6.9, 10.13, 1.12], [4.41, 3.53, 9.89], [4.85, 0.28, 7.8], [4.2, 8.09, 9.51], [1.54, 3.38, 4.54], [3.62, 2.24, 1.45], [5.01, 0.21, 5.4], [5.26, 5.65, 6.51], [0.52, 9.63, 9.83], [6.63, 6.52, 4.61], [3.75, 4.12, 5.34], [2.56, 8.51, 3.63], [2.87, 5.3, 0.49], [9.55, 3.03, 4.03], [6.72, 8.07, 0.08], [7.88, 3.04, 5.52], [3.26, 4.27, 2.77], [1.18, 3.16, 7.17], [8.65, 4.25, 0.63], [5.66, 2.48, 5.08], [1.13, 8.46, 5.57], [0.29, 6.8, 7.15]], "Mg": [[5.64, 6.08, 9.32], [2.17, 1.66, 9.04], [10.1, 8.59, 2.26], [8.08, 6.14, 2.03], [3.72, 1.59, 3.74], [2.93, 5.3, 8.21], [6.1, 3.14, 1.58], [2.15, 5.9, 5.45], [1.62, 7.65, 9.13], [2.62, 9.59, 1.33], [8.88, 7.94, 9.15], [5.38, 8.04, 2.3], [8.08, 5.46, 6.95], [7.59, 2.71, 8.46], [0.49, 0.52, 4.03], [8.82, 7.85, 4.57], [0.17, 4.91, 9.32], [7.54, 0.25, 4.0], [0.63, 5.4, 2.44], [9.77, 0.39, 7.29], [4.06, 8.03, 6.29], [2.38, 0.87, 6.16]], "N": [[5.79, 0.48, 8.84], [4.08, 4.89, 9.93], [2.79, 4.33, 4.23], [7.44, 9.38, 10.22], [2.31, 7.91, 4.94], [5.88, 1.14, 4.76], [0.36, 3.75, 3.64], [5.67, 2.92, 9.63], [3.94, 5.07, 6.39], [8.65, 2.21, 4.59], [2.59, 5.13, 1.87], [9.56, 6.34, 8.04], [5.32, 7.88, 0.17], [5.39, 9.69, 6.63], [4.2, 3.18, 2.41]], "O": [[0.98, 1.79, 7.27], [1.84, 1.95, 4.51], [0.06, 7.6, 5.96], [9.63, 6.89, 2.99], [3.06, 8.71, 9.89], [7.33, 8.86, 7.89], [9.21, 9.66, 3.56], [8.17, 0.83, 8.35], [7.61, 4.24, 1.55], [1.91, 5.91, 9.9], [1.57, 9.34, 3.03], [3.73, 0.05, 5.0], [3.45, 0.98, 1.88], [3.6, 8.31, 2.81], [0.27, 8.49, 0.39], [6.54, 6.78, 3.27], [7.52, 6.92, 0.12], [0.27, 9.28, 8.5], [5.48, 6.63, 5.46], [4.18, 7.42, 8.26], [9.67, 5.13, 0.93], [6.17, 5.51, 7.5], [1.17, 0.49, 0.06], [8.28, 3.45, 6.75], [6.5, 1.24, 0.85], [8.74, 3.66, 9.64], [1.24, 3.87, 6.0], [6.6, 3.48, 5.12], [7.81, 6.2, 5.18], [1.55, 3.75, 8.35], [7.48, 9.05, 5.5], [1.67, 6.64, 7.31], [3.37, 2.57, 0.11], [4.34, 2.85, 5.36], [0.87, 9.79, 5.8], [3.56, 0.78, 7.77], [6.63, 9.62, 2.33]]}}, "density": {"method": "The volume that VASP's r²SCAN+rVV10 gave after the learned potential's quench.", "known_error": "It was 4% from the measured density (root mean square) in 45 oxide glasses and dense films.", "g_per_cm3": 2.5}, "thermal_conductivity": {"method": "Calculated by the harmonic theory of Allen and Feldman, in r²SCAN+rVV10 without spin, by our plane-wave PAW DFT code. That relaxed the cell's atoms again at its volume, to 0.003 eV/Å, and found its force constants by perturbation theory, at 500 eV and Γ. They were interpolated to 4×4×4 wavevectors, with the long-ranged forces of the Born charges. A mode's diffusivity sums its couplings to the others by the heat flux, and we gave that sum's delta function a Gaussian's standard deviation of 1.6 meV, which is four spacings of the lower half of the modes. The modes have Bose–Einstein statistics, and the structure is frozen at every temperature. Anharmonicity, the long free paths of sound waves, any electrons' heat and a film's interfaces are left out.", "known_error": "It usually reads low, and it failed its check on films. For about 55 bulk oxide glasses at room temperature, it gave a median 0.8 of the measured value, and 0.65 to 1.1 for eight in ten. About a quarter of those were measured as diffusivities, which we multiplied by our own heat capacities. For 19 oxide and nitride films the median was 0.8 too, but that range was 0.5 to 1.6, and it predicted the changes between one laboratory's films no better than assuming none. In–Zn and In–Ga–Zn oxides read 0.45 to 0.75, and no oxide of Hf or Zr could be checked. Other temperatures are nearly unchecked, and the cold values can be much lower still, as Si₃N₄'s was at 100 K.", "at_300_k_w_per_m_k": 0.952, "along_x_y_and_z_at_300_k_w_per_m_k": [0.98, 0.824, 1.05], "by_temperature_w_per_m_k": {"100 K": 0.458, "150 K": 0.66, "200 K": 0.794, "250 K": 0.886, "300 K": 0.952, "400 K": 1.04, "500 K": 1.1, "600 K": 1.14}}, "dielectric_response": {"method": "Perturbation theory in r²SCAN+rVV10 by our DFT code, on a shifted 2×2×2 mesh, with the ions' part from the harmonic modes at Γ. One soft mode can dominate that part in a cell.", "known_error": "These weren't themselves checked against measurements. In 356 oxide cells both constants were a median 2% above those of a method in VASP, whose static constant erred by about 25% against measured oxides. That one was 1.6 to 1.8 times too high for five of nine films with much La or Zr, and only 0.4 to 0.6 of the four highest measured constants, those of Nb₂O₅, SrTa₂O₆, LaLuO₃ and a bismuth borate.", "electronic_dielectric_constant": 2.85, "static_dielectric_constant": 6.78, "mean_born_charges_e": {"B": 1.97, "Mg": 2.01, "N": -1.98, "O": -1.72}}, "notes_on_the_results": {"caution": ["In this cell, as last relaxed in r²SCAN+rVV10 by our DFT code, boron has only two neighbours within 2 Å at 1 of 25 sites. The learned potential's fast quench often leaves such atoms, which a real glass needn't have. In r²SCAN+rVV10, cells with them typically have a harmonic mode at 1,800 to 2,100 cm⁻¹, which cells without them lack."]}, "run_times": ["r²SCAN+rVV10 relaxation, perturbation theory with a field and Allen–Feldman sums in our DFT code (99 atoms): 382 s on 16 vCPUs (AMD EPYC)."]}